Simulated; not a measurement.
{"step": "HfCp2Cl2* + H* → HfCp2Cl* + HCl*", "abbreviations": {"Cp": "cyclopentadienyl, C5H5"}, "face": "HfSi(210)", "about": "Part of a network of reactions for the thermal atomic layer deposition of HfSi on itself. The slab was cut from the crystal at rev-vdW-DF2's lattice (a = 6.878, b = 3.778, c = 5.234 Å), and is 6.0 Å thick, with its lowest 42% of atoms held and Si outermost. In rev-vdW-DF2 it had the lowest surface energy of 39 endings of 9 low-index faces that aren't polar, each in its smallest cell, at chemical potentials midway between those of the film's equilibria with its two neighbouring solids. In rev-vdW-DF2's tests of this slab with Cl, CO and an adatom, a finer k-mesh than the energies' moved an energy of adsorption by up to 0.004 eV (0.2%), a wider cell (where the site was the same) by 0.009 eV (0.5%), and more held layers by 0.07 eV (4.1%), where the percentages are of those energies' mean size.", "method": "Plane-wave PAW DFT in our DFT code. rev-vdW-DF2 made the structures and vibrations, from starts that learned potentials proposed, and r²SCAN+rVV10, optB88-vdW and RPBE are single points on those structures. optB88-vdW is close kin to rev-vdW-DF2, so their agreement shows little, and RPBE has no dispersion, so it binds large fragments too weakly. A star marks what is adsorbed. Each fragment is alone in its cell on a clean face, where a film that grows is crowded and rough. Energies are electronic, with no zero-point energy unless they say so. The slab is Hf48Si48, with its lowest 40 atoms held, in a cell of 2.14 nm² by 25 Å, with a dipole correction. Its k-mesh is 2×2 shifted for structures and 2×2 shifted for energies, which are extrapolated from a Gaussian smearing of 0.2 eV. Each energy had a search for lower electronic states. rev-vdW-DF2's also tested for a magnet, and the other methods have spin only where it found one. Wavenumbers are with the slab held still, so by the reduced mass the stretch of a bond to one of its atoms is too low, by up to about half where that atom is much the lighter. Reactants and products are each at their lowest found, and apart, from runs that aren't among those timed here. For a metal complex that any cycle doses, a whole silane, H2, O2, O3 and N2O, that is only among the forms in which it lands from the gas. Atoms count as bonded within 1.22 times the sum of their covalent radii plus 0.1 Å, and hollows of different stacking aren't told apart.", "search": "The learned potential PET-MAD began 36 scans and 80 guesses with the bonds half made, and refined the lowest, which it also tried at 24 other places. Another learned potential climbed from 32 copies of the lowest tops. DFT tried 3 of the lowest paths, and a lower one may exist. Moves between sites and conformers are taken to be faster than the step. One calculator jumped between all these structures, which is the likely cause of any warning on its trajectory's energy.", "known_errors": ["Against 15 barriers of small molecules on Ru, Rh, Ir and NiAl, derived from measurements (three are those of functionals that match molecular beams, one of them RPBE), the mean absolute error was 0.41 eV (46% of the mean size) in rev-vdW-DF2, 0.50 (55%) in r²SCAN+rVV10, 0.35 (39%) in optB88-vdW and 0.16 (18%) in RPBE. On average rev-vdW-DF2 put the 7 from the gas 0.56 eV (77%) too low, the 5 splittings on the surface 0.29 eV (31%) too low and the 3 recombinations 0.28 eV (22%) too high. In rev-vdW-DF2, 29 differences between them of over 0.2 eV (0.87 on average) were 58% off, and 86% had the right sign. So rev-vdW-DF2 missed our pass mark (0.2 eV and 25%, with differences under 50% off and 85% right in sign). RPBE met it. Trends between faces are barely tested. No measured case had a halogen, a precursor or a large ligand, or was on Mo or a silicide.", "In all 26 whole reactions that were checked against tabulated enthalpies (of metal halides, carbonyls and RuO₄), all four methods put the way from the gaseous precursor to the film too far uphill, by a mean 1.6 to 1.9 eV a molecule (47% to 57% of the mean size). Their spread doesn't show this error, and how it's shared among the steps is unknown.", "A random 162 steps were searched again on PET-MAD alone, about three times as hard and from another seed. In rev-vdW-DF2 its top was over 0.1 eV lower (about 14% of a typical barrier) in 24, and that much higher in 11. Only 10 of the lower ones were converged saddles that lead to the products, and those were at most 0.5 eV lower.", "As a test of the program alone, VASP made r²SCAN+rVV10 single points on the same structures for 1099 steps of smaller fragments without spin. Its barriers differed from our DFT code's by a mean 0.004 eV (0.6% of their mean size), and by at most 0.03."], "outcome": "On the lowest proposed path DFT found no saddle, and its products relaxed straight back to the reactants. The path may rise further, so the barrier is a lower bound for it. The top is no stationary point: DFT relaxed it with its reacting coordinates held where PET-MAD's path was highest, and with springs on any other bond within the adsorbate that was about to part.", "top_above_the_reactants_eV": {"rev-vdW-DF2": 1.6, "r²SCAN+rVV10": 1.72, "optB88-vdW": 1.68, "RPBE": 1.61, "range": "0.12 eV, 7% of their mean size (0.12 eV without RPBE)"}, "rates": {"about": "By transition-state theory, at kT/h over the highest in free energy of the top and the two sides, with no tunnelling, diffusion or count of equivalent paths. Where two fragments meet, a constant is per site, and is to be multiplied by both coverages. The adsorbate's atoms vibrate harmonically on a rigid slab, with imaginary modes and those under 50 cm⁻¹ raised to that, which understates the entropy of what is loosely bound.", "°C": [200, 300, 400], "forward": {"rev-vdW-DF2_zero_point_change_to_the_top_eV": -0.06, "rev-vdW-DF2_prefactor_over_the_top_at_300_°C_per_s": "1.7e+13", "log10_rate_constant_per_s": {"rev-vdW-DF2": [-3.2, -0.3, 1.8], "r²SCAN+rVV10": [-4.5, -1.3, 0.9], "optB88-vdW": [-4.1, -1.0, 1.2], "RPBE": [-3.3, -0.4, 1.7], "range": [1.3, 1.0, 0.9], "range_without_RPBE": [1.3, 1.0, 0.9]}}}, "in_rev-vdW-DF2": {"apart": {"HfCp2Cl2*": "Hf to 1 Si; Cl to 1 Hf (×2)", "H*": "H to 2 Hf", "HfCp2Cl*": "Hf to 3 Hf and 2 Si; C to 1 Hf (×3); H to 1 Hf; Cl to 1 Hf"}, "along_the_path": {"before": {"eV_against_the_top_on_the_structures_mesh": -1.54, "parting_Hf1–Cl23_Å": 2.67, "forming_Cl23–H24_Å": 2.73, "bonded": "Hf to 1 Si; Cl to 1 Hf (×2); H to 2 Hf"}, "top": {"eV_against_the_top_on_the_structures_mesh": 0.0, "parting_Hf1–Cl23_Å": 3.99, "forming_Cl23–H24_Å": 1.36, "bonded": "Hf to 1 Hf and 1 Si; Cl to 1 Hf (×2)"}}, "at_the_top": {"bonds_to_the_slab_Å": {"Hf1–Si(s)": [2.72], "Hf1–Hf(s)": [3.74], "Cl22–Hf(s)": [2.57], "Cl23–Hf(s)": [2.95]}, "own_bonds_Å": {"Hf1–C2": 2.49, "Hf1–C4": 2.51, "C2–C4": 1.42, "Hf1–C6": 2.51, "C4–C6": 1.42, "Hf1–C8": 2.51, "C6–C8": 1.42, "Hf1–C10": 2.5, "C2–C10": 1.42, "C8–C10": 1.41, "Hf1–C12": 2.48, "Hf1–C14": 2.48, "C12–C14": 1.43, "Hf1–C16": 2.53, "C14–C16": 1.42, "Hf1–C18": 2.53, "C16–C18": 1.41, "Hf1–C20": 2.52, "C12–C20": 1.42, "C18–C20": 1.42, "Hf1–Cl22": 2.52, "Cl23–H24": 1.36}, "bader_charge_e": -0.03, "bader_charges_e": {"Hf1": 1.88, "C2": -0.16, "C4": -0.15, "C6": -0.16, "C8": -0.13, "C10": -0.14, "C12": -0.15, "C14": -0.16, "C16": -0.12, "C18": -0.2, "C20": -0.17, "Cl22": -0.69, "Cl23": -0.43}, "work_function_eV": {"clean": 4.4, "with_it": 3.71}, "d_band_centre_of_the_bonded_atoms_when_clean_eV": 1.36, "largest_move_of_a_slab_atom_Å": 0.16, "wavenumbers_cm-1": "404i 35 42 49 67 69 78 80 91 108 117 143 155 161 218 244 256 271 282 287 296 302 328 589 594 598 600 787 796 799 809 816 821 826 832 834 849 882 895 901 925 984 998 1005 1011 1034 1047 1052 1059 1122 1126 1227 1243 1354 1358 1360 1368 1414 1418 1419 1430 1910 2919 3088 3105 3119 3132 3139 3146 3153 3153 3162", "structure_Å": "Hf1 0.00 0.00 2.68; C2 0.97 -1.87 4.01; H3 0.34 -2.71 4.31; C4 1.74 -1.81 2.82; H5 1.81 -2.59 2.07; C6 2.44 -0.57 2.82; H7 3.09 -0.20 2.03; C8 2.12 0.11 4.03; H9 2.50 1.09 4.32; C10 1.22 -0.69 4.76; H11 0.79 -0.45 5.73; C12 -1.88 -0.66 4.16; H13 -1.77 -1.51 4.83; C14 -1.58 0.70 4.47; H15 -1.17 1.07 5.41; C16 -1.94 1.49 3.35; H17 -1.83 2.57 3.27; C18 -2.43 0.63 2.35; H19 -2.93 0.97 1.43; C20 -2.41 -0.70 2.85; H21 -2.81 -1.57 2.33; Cl22 0.85 2.34 2.29; Cl23 -1.26 -3.77 2.34; H24 -1.29 -4.74 1.38; Hf(s) 0.96 2.08 -0.27; Si(s) 0.09 -0.58 0.03; Hf(s) -1.67 -2.55 -0.31"}}, "notes": ["HCl* has no energy, as it relaxed to Cl* + H*.", "Whatever has over nine atoms other than H is in a wider cell than the rest. Each energy is taken against its own cell's clean slab."], "doubts": ["Some of these results are doubtful; see the notes after them."], "notes_on_the_results": {"doubts": ["No minimum was found for HCl on this face, so the barrier leaves out the products. With HCl as a gas they lie 2.03 eV above the reactants in rev-vdW-DF2, and 0.43 eV above this top, so freeing it takes at least that much more."]}, "run_times": ["a search for a fragment's poses with the learned potential PET-MAD (119 atoms): 1,873 s on 16 vCPUs (AMD EPYC).", "a search for a step's saddles with the learned potential PET-MAD (120 atoms): 6,269 s on 16 vCPUs (Intel Xeon).", "rev-vdW-DF2 search for a saddle and its ends in our DFT code, with the learned potential PET-MAD choosing the steps, 2 runs (120 atoms): 866 to 3,759 s each on 16 vCPUs (AMD EPYC).", "rev-vdW-DF2 relaxation of a slab in our DFT code (96 atoms): 89 s on 16 vCPUs (AMD EPYC).", "rev-vdW-DF2 single point on a slab in our DFT code, with a search for lower electronic states, 3 runs (96 to 120 atoms): 130 to 567 s each on 16 vCPUs (AMD EPYC, Intel Xeon).", "r²SCAN+rVV10 single point on a slab in our DFT code, with a search for lower electronic states, 2 runs (96 to 120 atoms): 228 to 327 s each on 16 vCPUs (AMD EPYC, Intel Xeon).", "optB88-vdW single point on a slab in our DFT code, with a search for lower electronic states, 2 runs (96 to 120 atoms): 138 to 151 s each on 16 vCPUs (AMD EPYC, Intel Xeon).", "RPBE single point on a slab in our DFT code, with a search for lower electronic states, 2 runs (96 to 120 atoms): 66 to 105 s each on 16 vCPUs (AMD EPYC).", "searches for saddles and their ends with a learned potential, and not DFT (120 atoms): 39 s on one shared H100.", "rev-vdW-DF2 force constants of an adsorbate by finite differences in our DFT code, 4 runs (120 atoms): 1,386 to 5,699 s each on 16 vCPUs (AMD EPYC, Intel Xeon)."]}